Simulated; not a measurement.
{"formula": "Ag3Bi4O12", "space_group": "Im-3", "property": "Bader charges", "method": {"name": "r²SCAN, with Bader's analysis of the density", "program": "our DFT code", "known_error": "In our tests on over 100 crystals, our DFT code's and VASP's mean charges of an element differed by 0.01 e in the median, and by about 0.3 e at most, in perchlorates, where our DFT code's match a calculation with all the electrons."}, "notes": ["A Bader charge is not an oxidation state: in a salt it's usually smaller, and in an alloy it also counts how the atoms share the space.", "Our own script averages the atoms' charges, and gives any maximum of the density on a bond between two like atoms of a non-metal or metalloid to those atoms.", "Electrons between the atoms, as in an electride, count as an atom's unless the density has a maximum there.", "The values leave out spin–orbit coupling."], "caution": "The crystal's structure or ground state is in some doubt; see the notes after the results.", "values": {"mean_charges_e": {"Ag": 1.15, "Bi": 2.26, "O": -1.04}, "mean_basin_volumes_Å3": {"Ag": 14.6, "Bi": 15.6, "O": 13.9}}, "structure": {"cell": {"a": 8.221}, "sites": [["Ag", "6b", 0, 0.5, 0.5], ["Bi", "8c", 0.25, 0.25, 0.25], ["O", "24g", 0, 0.1757, 0.3251]], "relaxed_in": "r²SCAN", "starting_structure": "a calculated one from the Alexandria database"}, "ground_state": {"method": "r²SCAN", "program": "our DFT code", "energy_above_hull_meV_per_atom": 35, "magnetic_order": "none"}, "notes_on_the_results": {"notes": ["The remaining notes are on the crystal's structure and ground state.", "By the formula's charges, there are holes on its Ag or its anions, which r²SCAN may spread too far. So the real crystal may have moments or a gap, as most other salts with such holes do in our calculations."]}, "run_times": {"this_property": ["Our DFT code, r²SCAN single point with Bader charges (19 atoms, 7×7×7 k-mesh): 27 s on 4 vCPUs (AMD EPYC)."]}}